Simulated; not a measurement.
{"formula": "AgBSe2", "space_group": "C2/c", "property": "dielectric response", "method": {"name": "r²SCAN perturbation theory for the field, and r²SCAN+rVV10 finite displacements for the vibrations, at 0 K", "program": "dft", "known_error": "In our tests against measurements, in r²SCAN, electronic permittivities over 5, in transition metals' compounds, were typically 16% too high (12 crystals)."}, "notes": ["In our tests on crystals that have gaps under 1.5 eV and no Pb or Bi, the electronic permittivity was up to 40% off.", "The indices and the reflectance, at normal incidence, hold well below the gap and above the vibrations, and the polarisability is by Clausius and Mossotti's relation. A single permittivity is a mean over directions, and the single index and the reflectance follow from the mean electronic permittivity. The principal indices are listed lowest first, and the birefringence is their spread.", "Tensors have x along a and y in the plane of a and b, and a Born tensor is that of the atom at its site's listed position, with a row for each direction of the field.", "The listed frequencies are harmonic, at Γ and transverse, with each degenerate set given once, and a negative one is imaginary. Stability away from Γ wasn't calculated.", "The remaining notes are on the crystal's structure and ground state.", "r²SCAN+rVV10 puts Cu's and Ag's filled d levels too high, so such a compound's gap is typically 0.6 to 1.1 eV too narrow, and can close."], "caution": "The crystal's structure or ground state is in some doubt; see the notes after the results.", "structure": {"cell": {"a": 8.264, "b": 8.425, "c": 5.49, "beta": 124.55}, "sites": [["Ag", "4e", 0, 0.0447, 0.25], ["B", "4e", 0, 0.492, 0.25], ["Se", "8f", 0.16, 0.3693, 0.6454]], "relaxed_in": "r²SCAN+rVV10", "starting_structure": "a calculated one from the Alexandria database"}, "values": {"static_permittivity": null, "electronic_permittivity": 7.73, "ionic_permittivity": null, "refractive_index": 2.78, "principal_refractive_indices": [2.572, 2.81, 2.944], "birefringence": 0.372, "reflectance_below_the_gap": 0.222, "electronic_polarisability_Å3_per_formula_unit": 13.0, "static_permittivity_tensor": null, "electronic_permittivity_tensor": [[8.57, 0, 0.26], [0, 6.61, 0], [0.26, 0, 8.0]], "born_charges_e": [{"site": "Ag", "mean": 1.33, "tensor": [[1.21, 0, 0.26], [0, 1.27, 0], [0.47, 0, 1.51]]}, {"site": "B", "mean": 1.51, "tensor": [[1.73, 0, -0.68], [0, 0.63, 0], [-0.85, 0, 2.18]]}, {"site": "Se", "mean": -1.42, "tensor": [[-1.47, 0.43, 0.21], [0.13, -0.95, 0.06], [0.19, 0.09, -1.84]]}], "infrared_active_frequencies_cm-1": [-49, 35, 132, 172, 173, 215, 550, 586, 590], "permittivity_that_each_adds": null, "other_optical_frequencies_cm-1": [37, 59, 103, 146, 155, 161, 174, 230, 249, 499, 543, 706], "highest_polar_longitudinal_frequency_cm-1": 615}, "ground_state": {"method": "r²SCAN+rVV10", "program": "dft", "energy_above_hull_meV_per_atom": 86, "magnetic_order": "none"}, "notes_on_the_results": {"notes": ["Light that passes straight through the layers has indices of 2.810 and 2.944, which differ by 0.134.", "The static permittivity is too unsure to count as a result. A vibration at Γ is imaginary, at 49i cm⁻¹, so in r²SCAN+rVV10 the crystal would distort, unless zero-point motion or heat holds it. The ions' response holds only at a minimum. Moving the atoms along the vibration at 49i cm⁻¹ would lower the space group to Cc. From the electrons and the real vibrations alone, the static permittivity would be 17.6 along b, and from 9.45 to 10.1 in the plane of a and c, with a mean of 12.4. That leaves out a polar vibration that came out imaginary or at zero, so a real crystal's value may be far higher for a field along that vibration's dipole.", "The lowest optical vibration's kinetic energy is 61% Ag and 37% Se, and the highest one's 98% B.", "The structure's symmetry forbids piezoelectricity.", "The remaining notes are on the crystal's structure and ground state.", "The crystal's relaxation moved far from the starting structure.", "Another structure of this formula, one built by analogy with a form of CuBSe₂, in space group I-42d, lies 41 meV per atom below the crystal."]}, "run_times": {"this_property": ["r²SCAN+rVV10 finite-difference Γ-point phonons with their ground state (8 atoms, 100 k-points): 41 s on 16 vCPUs (AMD EPYC).", "r²SCAN DFPT permittivity and Born charges with their ground state (8 atoms, 100 k-points, further k-points of its own for the field's response): 27 s on 16 vCPUs (AMD EPYC).", "Together these used 18 vCPU-minutes."]}}